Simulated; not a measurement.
{"formula": "ZnGeP2", "space_group": "I-42d", "property": "the optical frequencies, with the atoms that move in each", "method": {"name": "lattice dynamics at Γ, starting from the crystal as relaxed in PBEsol", "program": "our DFT code", "run_in": "PBEsol", "as_run": ["Our DFT code calculated the vibrations at Γ by perturbation theory in PBEsol, for the relaxed crystal."], "in_general": "The harmonic frequencies at the zone centre of the primitive cell are calculated in the ground state's own method and magnetic order, for a metal or an insulator. They leave out the longitudinal shift, anharmonicity and the rest of the zone, so they can't show that a crystal is stable. Against 15 or more crystals' measurements, r²SCAN's and HSE06's highest frequency was typically 2 or 3% off, more if soft. Our DFT code gives the force constants, or VASP the forces on displaced atoms, from which our own scripts take them. The scripts impose the crystal's symmetry and the acoustic sum rule, and find the modes."}, "notes": ["Our DFT code calculated the vibrations at Γ by perturbation theory in PBEsol, for the relaxed crystal."], "values": {"lowest_optical_vibration_at_Γ_in_cm⁻¹": 93, "highest_vibration_at_Γ_without_the_longitudinal_shift_in_cm⁻¹": 386}, "structure": {"cell": {"a": 5.425, "c": 10.707}, "sites": [["Zn", "4a", 0, 0, 0], ["Ge", "4b", 0, 0, 0.5], ["P", "8d", 0.2516, 0.25, 0.125]], "relaxed_in": "PBEsol", "starting_structure": "a measured one from the Crystallography Open Database"}, "notes_on_the_results": {"notes": ["Optical vibrations at Γ in cm⁻¹, each with the element that has the largest share of its kinetic energy: 93 (×2, 59% Zn), 118 (47% Zn), 120 (62% Zn), 137 (×2, 52% Ge), 202 (×2, 55% Zn), 240 (64% Ge), 318 (100% P), 320 (100% P), 330 (×2, 79% P), 340 (74% P), 354 (100% P), 360 (×2, 73% P), 371 (×2, 73% P), 378 (85% P), 386 (82% P). In a polar crystal these are the transverse frequencies.", "Each element's frequency in cm⁻¹, if one of its atoms moved in every primitive cell, all in step, with the other atoms held, as a root mean square over sites and directions: Zn 178, Ge 218 and P 321. The root mean square of all the frequencies at Γ, with the three acoustic ones as zero, is 267 cm⁻¹."]}, "run_times": {"this_calculation": ["Our DFT code, PBEsol DFPT Γ-point phonons with their ground state (8 atoms, 147 k-points): 64 s on 16 vCPUs (Intel Xeon)."]}}